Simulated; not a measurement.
{"formula": "Li3CuAl2O6", "space_group": "C2/m", "property": "band gap", "method": {"name": "HSE06, without phonons or spin–orbit coupling", "program": "dft", "known_error": "In our tests on nine magnetic oxides of copper, HSE06's gap was always wider than the measured one, by 1.4 eV on average."}, "notes": ["Whether the gap is direct is judged in the zone of the magnetic cell, which is twice as large as the crystal's primitive cell and folds its bands.", "Excitations within a partly filled d shell can absorb light far below this gap.", "The remaining notes are on the crystal's structure and ground state.", "r²SCAN can choose the wrong magnetic order, or give one to a crystal that really has none."], "values": {"band_gap_eV": 3.01, "gap_type": "indirect", "least_direct_gap_eV": 3.06}, "structure": {"cell": {"a": 4.894, "b": 8.477, "c": 5.012, "beta": 109.03}, "sites": [["Li", "2a", 0, 0, 0], ["Li", "4g", 0, 0.3375, 0], ["Cu", "2d", 0, 0.5, 0.5], ["Al", "4h", 0, 0.1669, 0.5], ["O", "4i", 0.2283, 0, 0.7202], ["O", "8j", 0.2459, 0.3276, 0.7192]], "relaxed_in": "r²SCAN", "starting_structure": "a calculated one, made by putting other elements into a structure from the Materials Project or the Crystallography Open Database and relaxing it with the learned potential PET-OMat"}, "ground_state": {"method": "r²SCAN", "program": "dft", "energy_above_hull_meV_per_atom": 11, "band_gap_eV": 1.51, "magnetic_order": "antiferromagnetic"}, "run_times": {"this_property": ["HSE06 single point with band energies (24 atoms, 45 k-points, bands at 12 k-points, spin-polarised): 72 s on 16 vCPUs (Intel Xeon)."]}}